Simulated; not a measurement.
{"formula": "Pt2AlSn", "space_group": "P2_1/m", "property": "Mössbauer parameters", "of": {"nucleus": "119Sn"}, "method": {"name": "r²SCAN", "program": "dft", "known_error": "In our tests its isomer shifts missed 27 measured ones by 0.12 mm/s on average, and its splittings were typically a quarter off, and too large for tin(II)."}, "notes": ["The parameters are for atoms at rest. Velocities are for the γ ray of 23.87 keV. The splitting has the sign of eQVzz, for the excited level's tabulated quadrupole moment Q of −132 mb (Stone, IAEA, INDC(NDS)-0833, 2021).", "The isomer shift is against CaSnO₃ or SnO₂, from the density at the nucleus by a straight line that is fitted to the measured shifts of 27 sites. How well it ranks similar crystals hasn't been tested.", "Spin–orbit coupling is left out, which can move the gradients at and beside Pt and Sn. In our tests it moved some heavy elements' by next to nothing, and Bi's in Bi₂Se₃ by over half."], "structure": {"cell": {"a": 4.013, "b": 5.481, "c": 6.61, "beta": 97.31}, "sites": [["Pt", "4f", 0.1953, 0.0018, 0.2152], ["Al", "2e", 0.6643, 0.25, 0.0872], ["Sn", "2e", 0.2657, 0.25, 0.5823]], "relaxed_in": "r²SCAN", "starting_structure": "a calculated one from the Alexandria database"}, "values": {"sites": {"Sn": {"isomer_shift_mm_per_s": 1.8, "quadrupole_splitting_mm_per_s": -0.66, "Vzz_1e21_V_per_m2": 7.24, "asymmetry": 0.76, "Vzz_axis": "along b"}}}, "ground_state": {"method": "r²SCAN", "program": "dft", "energy_above_hull_meV_per_atom": 76, "magnetic_order": "none"}, "notes_on_the_results": {"notes": ["By Löwdin's projections, Sn's valence shell holds 1.47 s and 2.53 p electrons, of which the p orbital along the axis of Vzz holds 0.80 electrons, and the two across it 0.87 each on average. These counts move charge from anions to cations, so they compare only between sites with like neighbours, and to about 0.03 electron. In our tests an imbalance of under 0.2 electron followed the gradient poorly. In a few test crystals an s electron was worth about +3.6 mm/s of shift, and a p electron −0.4."]}, "run_times": {"this_property": ["r²SCAN single point with electric field gradients, 2 runs (8 atoms): 14 s (1,344 k-points) and 30 s (2,720 k-points) on 16 vCPUs (AMD EPYC).", "r²SCAN single point (8 atoms, 624 k-points): 16 s on 16 vCPUs (AMD EPYC).", "Together these used 16 vCPU-minutes."]}}